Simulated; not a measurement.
{"formula": "CuZn2InS4", "space_group": "I-42m", "property": "point defect", "of": {"defect": "Zn vacancy"}, "method": {"name": "HSE06 supercell at one k-point, with the atoms held where r²SCAN left them after a search in PBEsol, and corrected for its size", "program": "VASP 6.6.1, with our DFT code for the band gap and the permittivities, our DFT code for the step to the valence-band top, and pydefect 0.10.1 for the correction", "known_error": "This sort of defect wasn't checked systematically, but donors' levels deeper than 0.1 eV were 0.3 eV from measured ones on average, and anion vacancies' 0.5 eV. Any check of this hybrid's levels against measurement, here or in the notes, used r²SCAN's step from the supercell's highest filled level to the valence-band top. None was repeated with the hybrid's own step, which is used here. That step is calculated in our DFT code, and is taken to be the same in VASP."}, "notes": ["Charges from +2 to −2 were calculated, in a supercell of 48 atoms whose images lie 10.2 Å apart. There, at one mean-value k-point, away from Γ, VASP relaxed 26 defect structures with PBEsol, and then, with r²SCAN, the best at each charge that the defect held. A relaxation stops, often at its first step in the second functional, once it is predicted to gain under 4 meV more in the first or 8 meV in the second, and that gain is counted. One that runs out of steps may have up to 50 meV left. The size correction (after Kumagai and Oba) uses a static permittivity of 9.5 to 9.8 by axis.", "At a charge of 0 or above, the vacancy's holes can bond the anions around it in many ways. So further starting structures brought those anions together, or moved one towards the empty site. The most promising new structures, if any, were also relaxed in r²SCAN, and count where it finds them clearly lower. A still lower one isn't ruled out.", "Each charge's spin was chosen at a k-point that splits degenerate levels, and in PBEsol unless another came close there, so a higher one may be the true one.", "The remaining notes are on the crystal's structure and ground state.", "r²SCAN puts Cu's and Ag's filled d levels too high, so such a compound's gap is typically 0.6 to 1.1 eV too narrow, and can close."], "caution": "Some of these results are doubtful; see the notes after them.", "values": {"host_band_gap_eV": 2.04, "stable_charges": [0, -1, -2], "further_charges_may_be_stable": true, "transition_levels": [{"charges": "0/-1", "above_valence_band_eV": null, "below_conduction_band_eV": null}, {"charges": "-1/-2", "above_valence_band_eV": 0.7, "below_conduction_band_eV": 1.34}]}, "structure": {"cell": {"a": 5.454, "c": 10.958}, "sites": [["Cu", "2a", 0, 0, 0], ["Zn", "4d", 0, 0.5, 0.25], ["In", "2b", 0, 0, 0.5], ["S", "8i", 0.2362, 0.2362, 0.1286]], "relaxed_in": "r²SCAN", "starting_structure": "a calculated one from the Materials Project"}, "ground_state": {"method": "r²SCAN", "program": "our DFT code", "energy_above_hull_meV_per_atom": 5, "magnetic_order": "none"}, "notes_on_the_results": {"notes": ["VASP then ran HSE06 on six of the defect's structures and on the perfect cell, with the atoms held. Those are the states that were stable in r²SCAN or might become so, and the hybrid hasn't tested any other charge. The valence-band top is the perfect cell's highest level, moved by HSE06's own step from its k-point to the true top, and the gap of 2.0 eV is HSE06's by our DFT code. The step from the perfect cell's highest filled level to the valence-band top is 0.26 eV, by two HSE06 runs in our DFT code on r²SCAN's structures: the perfect supercell at its one k-point, and the crystal's own cell on a k-mesh. Having only one k-point shifts that level, usually downwards through the exact exchange, and counting the step from it cancels that error.", "A carrier that is widely spread in r²SCAN isn't shown to be localised in the hybrid. In so small a cell its exchange with itself and the size correction then make its level too deep, so that isn't settled. In our tests such acceptors came out 0.15 to 0.35 eV deeper than measured.", "A hybrid can put a charge's structures and spins in another order than r²SCAN does, and tends to favour bonds between anions. So any other one that r²SCAN had relaxed was to be repeated too, if by r²SCAN's differences of energy it would come within 0.2 eV of being stable in HSE06, or within 0.8 eV where it has more such bonds than r²SCAN's choice. That added one run, at a charge of 0, but that changes none of the stable states.", "As the Fermi level rises through the gap, the defect's charge goes from 0 to −1, then −2. (0/−1) isn't settled, and came out 0.28 eV above the valence-band top and 1.76 eV below the conduction-band bottom. (−1/−2) lies 0.70 eV above the valence-band top and 1.34 eV below the conduction-band bottom. No positive state was found to be stable in the gap (though the crossing (+1/0) lies only 0.23 eV inside the valence band).", "Counting from the valence-band top, the study from r²SCAN's energies, in the same gap, has (0/−1) not settled; (−1/−2) at 1.15 eV. Not all of that study's levels are settled.", "At a charge of −2, its 4 nearest S (at first 2.34 Å away) move about 0.05 Å inwards. At a charge of −1, with one unpaired electron and 49% of the atoms' spin on two Cu and one S, its 4 nearest S (at first 2.34 Å away) move about 0.05 Å inwards. At a charge of 0, with two unpaired electrons and 69% of the atoms' spin on four Cu and three S, its 4 nearest S (at first 2.34 Å away) move about 0.05 Å inwards.", "The study in r²SCAN has these doubts, which the hybrid hasn't tested. With the Fermi level at the conduction-band bottom, Cu on Zn's site and a distant vacancy of Cu together cost 0.7 eV less, so there this vacancy may turn into such a pair.", "Separate calculations, on this crystal or similar ones, suggest that, at a charge of +1, 0, −1 or −2, the vacancy may have a lower structure than this search found, in which an atom of another element has left its own site for the empty one. So a level may be off by some tenths of an eV. The values and notes are for the structures that were found, which may persist behind a barrier that wasn't calculated."]}, "run_times": {"this_property": ["Our DFT code, r²SCAN single point (8 atoms, 75 k-points): 5 s on 4 vCPUs (Intel Xeon 6975P-C).", "Our DFT code, HSE06 single point (8 atoms, 5×5×5 k-mesh): 33 s on 16 vCPUs (AMD EPYC).", "Our DFT code, r²SCAN single point with band energies (8 atoms, 147 k-points, bands at 4 k-points): 5 s on 4 vCPUs (Intel Xeon 6975P-C).", "Our DFT code, r²SCAN DFPT Γ-point phonons, permittivity and Born charges with their ground state (8 atoms, 147 k-points, further k-points of its own for the field's response): 79 s on 4 vCPUs (Intel Xeon 6975P-C).", "pydefect, finite-size charge corrections, 28 runs: 1 to 3 s each on 4 vCPUs, summing to 58 s.", "Our DFT code, HSE06 single point of the perfect supercell for the step to the valence-band top (48 atoms, 1 k-point): 30 s on 16 vCPUs (Intel Xeon).", "Our DFT code, HSE06 single point with band edges for the step to the valence-band top (8 atoms, 125 k-points): 21 s on 16 vCPUs (Intel Xeon).", "Its runs, timed or not, include those on the perfect crystal, and the semilocal search for the defect's structures."]}}